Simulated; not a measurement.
{"formula": "Bi2Ga4O9", "space_group": "Pbam", "property": "the elastic constants, and the bulk, shear and Young's moduli", "method": {"name": "small strains, starting from the crystal as relaxed in PBEsol", "program": "our DFT code", "run_in": "PBEsol", "as_run": ["Our DFT code strained the relaxed crystal, in PBEsol."], "in_general": "The cell is strained slightly along each independent direction, its atoms are relaxed, and the elastic constants are read from the stresses, in the ground state's own method and magnetic order. The moduli are Hill's means for a dense polycrystal at 0 K. They say how a perfect crystal gives at first, and nothing of when it yields or breaks. Our DFT code, VASP or ABINIT gives the forces and stresses, and our own scripts fit the constants to them. Outside our DFT code they also relax the atoms, and they correct VASP's stress for its cutoff."}, "notes": ["Our DFT code strained the relaxed crystal, in PBEsol."], "structure": {"cell": {"a": 7.908, "b": 8.34, "c": 5.922}, "sites": [["Bi", "4g", 0.1722, 0.3281, 0], ["Ga", "4e", 0, 0, 0.2577], ["Ga", "4h", 0.1481, 0.6646, 0.5], ["O", "2d", 0, 0.5, 0.5], ["O", "4g", 0.1504, 0.0663, 0], ["O", "4h", 0.1315, 0.0937, 0.5], ["O", "8i", 0.1281, 0.7919, 0.2415]], "relaxed_in": "PBEsol", "starting_structure": "a measured one from the Crystallography Open Database"}, "values": {"bulk_modulus_in_GPa": 94, "shear_modulus_in_GPa": 52, "Young's_modulus_in_GPa": 131}, "notes_on_the_results": {"notes": ["Elastic constants in GPa (atoms relaxed under strains of about 1%, x along a and y in the plane of a and b): C₁₁ = 125, C₁₂ = 69.0, C₁₃ = 55.2, C₂₂ = 151, C₂₃ = 64.1, C₃₃ = 204, C₄₄ = 62.1, C₅₅ = 40.3, C₆₆ = 70.9.", "A polycrystal, by Hill's mean: bulk modulus 93.7 GPa, shear modulus 51.9 GPa, Young's modulus 131 GPa, Poisson's ratio 0.27."]}, "run_times": {"this_calculation": ["Our DFT code, PBEsol relaxation in a fixed cell for the elastic constants, 7 runs (30 atoms, 48 k-points): from 16 s to 26 s (both of those: 5 steps) on 16 vCPUs, summing to 2.4 min."]}}